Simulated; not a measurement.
{"formula": "NdScO3", "space_group": "Pnma", "property": "the elastic constants, and the bulk, shear and Young's moduli", "method": {"name": "small strains, starting from the crystal as relaxed in optB88-vdW", "program": "VASP 6.6.1", "run_in": "optB88-vdW", "as_run": ["VASP strained the relaxed crystal, in optB88-vdW."], "in_general": "The cell is strained slightly along each independent direction, its atoms are relaxed, and the elastic constants are read from the stresses, in the ground state's own method and magnetic order. The moduli are Hill's means for a dense polycrystal at 0 K. They say how a perfect crystal gives at first, and nothing of when it yields or breaks. Our DFT code, VASP or ABINIT gives the forces and stresses, and our own scripts fit the constants to them. Outside our DFT code they also relax the atoms, and they correct VASP's stress for its cutoff.", "caveats": ["Our PAW files hold the 4f electrons of Nd in the core, as those of a trivalent ion, so its 4f moments and levels are left out unless a method treats that shell by name."]}, "notes": ["VASP strained the relaxed crystal, in optB88-vdW."], "values": {"bulk_modulus_in_GPa": 167, "shear_modulus_in_GPa": 85, "Young's_modulus_in_GPa": 218}, "structure": {"cell": {"a": 5.818, "b": 8.031, "c": 5.59}, "sites": [["Nd", "4c", 0.0569, 0.25, 0.4848], ["Sc", "4a", 0, 0, 0], ["O", "4c", 0.4603, 0.25, 0.6083], ["O", "8d", 0.1997, 0.557, 0.6982]], "relaxed_in": "optB88-vdW", "starting_structure": "a measured one from the Crystallography Open Database"}, "notes_on_the_results": {"notes": ["Elastic constants in GPa (atoms relaxed under strains of about 1%, x along a and y in the plane of a and b): C₁₁ = 276, C₁₂ = 111, C₁₃ = 126, C₂₂ = 258, C₂₃ = 111, C₃₃ = 280, C₄₄ = 86.3, C₅₅ = 82.2, C₆₆ = 102.", "A polycrystal, by Hill's mean: bulk modulus 167 GPa, shear modulus 84.8 GPa, Young's modulus 218 GPa, Poisson's ratio 0.28."]}, "run_times": {"this_calculation": ["The learned potential PET-OMat, finite-difference Hessian to precondition DFT's relaxation, 7 runs (20 atoms): 13 to 14 s each on 4 vCPUs (AMD EPYC), summing to 95 s.", "VASP, optB88-vdW relaxation in a fixed cell for the elastic constants, 7 runs (20 atoms, 72 k-points): from 3.0 min (2 steps) to 5.5 min (3 steps) on 32 vCPUs, summing to 29 min.", "Together these used 16 vCPU-hours."]}}